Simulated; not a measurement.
{"material": "PdCoO₂ on BeTe(001)", "family": "semiconductors under one contact", "design": {"semiconductor": "BeTe", "face": "(001)", "contact": "PdCoO2"}, "name": "PdCoO₂ on BeTe(001)", "semiconductor": "BeTe", "semiconductor_face": "(001)", "contact": "PdCoO2", "contact_structure": "delafossite", "contact_space_group": "R-3m", "spin": "none, so any magnetic order is left out", "terminating_element": null, "segregated_element": null, "method": "Periodic cells of alternating semiconductor and contact, each with two interfaces and its own orientation of the contact, which takes the strain. The learned potential PET-MAD chose each cell's endings and arrangement. Our DFT code then relaxed all but the semiconductor's middle in r²SCAN (PAW, 480 eV). A barrier joins r²SCAN's Fermi level to the bulk's HSE06 band edges through the electrostatic potential in that middle, with spin–orbit coupling in the valence edge. It and the interface energy are means of the cell's two interfaces. The interface energy is against the bulk semiconductor and the strained contact, whose strain energy is the learned potential's, at the chemical potentials given, which are in the middle of any range that is left free, and against the pure element for any added atoms. That with no reservoir has each cell at the potentials that favour it least, of those that the two crystals allow. A relaxation has settled once its forces are under 0.12 eV/Å and the next step promises under 0.03 eV, or once they are under 0.35 eV/Å and two steps have gained under 0.03 eV.", "check_against_measurements": {"summary": "The calculated electron barriers were compared with 84 published values, for cleanly laid metals and a few silicides on 16 semiconductors, and their difference between two semiconductors under one contact was 0.42 eV off (root mean square), or 0.38 eV without two partly finished cases. Diamond, SiC, GaN and ZnO were then set aside, as their barriers had been 0.6 to 1.2 eV off in separate checks of changing the contact, and on the other eleven it was 0.30 eV off, against 0.58 eV for predicting none, with barriers that were 0.16 eV too low on average, and nearly 0.4 eV on ZnS, ZnTe and CdTe. The difference between two contacts on one III–V crystal was worse than predicting none, and so was that between two nitrides or other such compounds on Si or Ge. On Ge, counting a later comparison, six of the seven contacts that were calculated under 0.35 eV measure 0.49 to 0.60. The ordered alloys, InAs, GaSb, AlSb, AlP, BP, BAs, BeTe, CdSe, the polar faces of CdS, compound contacts on any of these but Si and Ge, hole barriers, interface energies and the effect of changing the face are unchecked.", "properties": {"electron barrier": {"bar": "missed, with an error in a change of 0.42 eV, against a bar of 0.40 and 1.50 for predicting no change, once two partly finished cases are counted", "least_change_taken_as_resolved": "0.45 eV"}}, "failed": {"a barrier's change between two contacts on one III–V crystal": "an error in a change of 0.22 eV, against a bar of 0.40 and 0.17 for predicting no change", "a barrier's change between two nitrides or other such compounds on Si or Ge": "an error in a change of 0.36 eV, against a bar of 0.40 and 0.26 for predicting no change"}}, "notes": ["every interface is clean and at 0 K; the search lets the outer 3 to 4 Å of each crystal mix, which for a reactive metal can take up most or all of the contact, as that may be only 11 Å thick", "the search is short and can miss the lowest arrangement, and the barriers have no image lowering or band bending", "the k-mesh is shifted to leave out the zone's centre, so states at a band's very edge aren't sampled; a negative barrier means that the Fermi level lies in the band, and its size is rough", "VASP supplied the band edges' small steps from the k-mesh to the true extrema, and the spin–orbit shift"], "caution": "Some of these results are doubtful; see the notes after them.", "electron_barrier_eV": 2.15, "hole_barrier_eV": 0.26, "hse06_band_gap_eV": 2.41, "interface_energy_J_per_m2": -3.17, "interface_energy_with_no_reservoir_J_per_m2": -0.84, "values_are": "means over the cells", "cells_without_a_result": 0, "barrier_standard_error_eV": 0.16, "barrier_standard_error_is": "from these cells' scatter", "chemical_potentials_against_the_elements_eV": {"Be": -0.47, "Te": -0.47, "Pd": -1.44, "Co": -1.44, "O": -0.72}, "cells": [{"contact_face": "(0001)", "contact_strains_percent": [0.2, -3.6], "area_angstrom2": 80.1, "formula": "Be47Co34O72Pd24Te40", "electron_barrier_eV": 1.99, "hole_barrier_eV": 0.41, "interface_energy_J_per_m2": -3.29, "k_mesh": [6, 2, 1], "largest_force_eV_per_angstrom": 0.08, "relaxation_settled": true, "thickest_mixed_layer_angstrom": 2.3, "contact_atoms": 130, "contact_atoms_over_3.6_angstrom_from_the_semiconductors": 62, "structure_from_the_learned_potential": {"lattice_angstrom": [[4.002, 4.002, 0.0], [-12.007, 8.005, 0.0], [6.617, -1.532, 40.051]], "species": ["O", "O", "O", "O", "O", "O", "O", "O", "O", "O", "O", "O", "Be", "Co", "Co", "Co", "Co", "Co", "Co", "Co", "Co", "Co", "Co", "Co", "O", "O", "O", "O", "O", "O", "O", "O", "O", "O", "O", "O", "Be", "Be", "Be", "Be", "Be", "Te", "Te", "Te", "Te", "Te", "Be", "Be", "Be", "Be", "Be", "Te", "Te", "Te", "Te", "Te", "Be", "Be", "Be", "Be", "Be", "Te", "Te", "Te", "Te", "Te", "Be", "Be", "Be", "Be", "Be", "Te", "Te", "Te", "Te", "Te", "Be", "Be", "Be", "Be", "Be", "Te", "Te", "Te", "Te", "Te", "Be", "Be", "Be", "Be", "Be", "Te", "Te", "Te", "Te", "Te", "Be", "Be", "Be", "Be", "Be", "Te", "Te", "Te", "Te", "Te", "Be", "Be", "Be", "Be", "Be", "Te", "Te", "Te", "Te", "Te", "Be", "Be", "Be", "Be", "Be", "O", "O", "O", "O", "O", "O", "O", "O", "O", "O", "O", "O", "Co", "Co", "Co", "Co", "Co", "Co", "Co", "Co", "Co", "Co", "Co", "Be", "O", "O", "O", "O", "O", "O", "O", "O", "O", "O", "O", "O", "Pd", "Pd", "Pd", "Pd", "Pd", "Pd", "Pd", "Pd", "Pd", "Pd", "Pd", "Pd", "O", "O", "O", "O", "O", "O", "O", "O", "O", "O", "O", "O", "Co", "Co", "Co", "Co", "Co", "Co", "Co", "Co", "Co", "Co", "Co", "Co", "O", "O", "O", "O", "O", "O", "O", "O", "O", "O", "O", "O", "Pd", "Pd", "Pd", "Pd", "Pd", "Pd", "Pd", "Pd", "Pd", "Pd", "Pd", "Pd"], "cartesian_positions_angstrom": [[-3.011, 6.74, -16.496], [-5.054, 4.745, -16.467], [-8.428, 8.087, -16.462], [-11.115, 8.744, -16.447], [-9.076, 10.794, -16.447], [-5.708, 7.47, -16.434], [-1.768, 1.472, -16.407], [-6.333, 10.091, -16.405], [-7.718, 5.382, -16.4], [-2.441, 4.086, -16.422], [0.246, 3.4, -16.384], [-0.502, 6.011, -16.337], [-2.133, 5.584, -15.838], [-7.907, 9.641, -15.544], [-4.595, 6.294, -15.536], [1.387, 2.254, -15.495], [-7.24, 6.946, -15.494], [-2.553, 8.29, -15.477], [3.367, 4.335, -15.467], [-9.956, 7.64, -15.466], [0.732, 4.944, -15.434], [-3.975, 3.626, -15.449], [-1.32, 2.996, -15.409], [-5.236, 8.959, -15.383], [-6.106, 5.836, -14.548], [-0.134, 1.92, -14.449], [-3.364, 5.249, -14.563], [-7.585, 11.168, -14.448], [-6.898, 8.476, -14.44], [-4.041, 7.744, -14.437], [-2.949, 2.463, -14.394], [-8.759, 6.682, -14.367], [-9.348, 9.201, -14.344], [-1.546, 7.006, -14.208], [1.864, 3.604, -14.154], [-0.571, 4.433, -14.117], [-3.065, 6.596, -13.777], [-8.268, 8.081, -13.658], [-0.392, 6.029, -13.62], [-8.868, 10.714, -13.592], [0.294, 3.222, -13.501], [-8.089, 9.592, -11.457], [0.022, 2.016, -11.362], [-7.957, 5.417, -11.322], [-0.012, 6.581, -11.262], [-3.928, 6.522, -11.264], [-1.979, 2.117, -10.043], [-6.03, 9.833, -10.025], [-10.044, 9.934, -10.001], [-1.903, 6.162, -9.862], [-6.051, 5.95, -9.868], [2.027, 4.018, -8.588], [-10.041, 7.9, -8.571], [-1.964, 4.085, -8.495], [-6.078, 7.951, -8.452], [-5.945, 4.057, -8.343], [0.056, 4.015, -7.137], [3.979, 3.986, -7.141], [-8.093, 7.976, -7.088], [-4.024, 8.014, -7.058], [-3.911, 4.028, -7.029], [0.011, 1.997, -5.686], [-8.026, 6.003, -5.638], [-8.024, 9.996, -5.672], [0.025, 5.998, -5.65], [-3.993, 6.024, -5.626], [-6.004, 10.006, -4.245], [-2.001, 6.004, -4.245], [-6.004, 6.004, -4.245], [2.001, 2.001, -4.245], [-2.001, 2.001, -4.245], [-10.006, 8.005, -2.83], [-2.001, 8.005, -2.83], [-6.004, 8.005, -2.83], [2.001, 4.002, -2.83], [-2.001, 4.002, -2.83], [-4.002, 8.005, -1.415], [0.0, 4.002, -1.415], [-4.002, 4.002, -1.415], [-8.005, 8.005, -1.415], [4.002, 4.002, -1.415], [-8.005, 6.004, 0.0], [0.0, 6.004, 0.0], [-4.002, 6.004, 0.0], [-8.005, 10.006, 0.0], [0.0, 2.001, 0.0], [-2.001, 6.004, 1.415], [2.001, 2.001, 1.415], [-2.001, 2.001, 1.415], [-6.004, 6.004, 1.415], [-6.004, 10.006, 1.415], [-2.001, 8.005, 2.83], [2.001, 4.002, 2.83], [-2.001, 4.002, 2.83], [-6.004, 8.005, 2.83], [-10.006, 8.005, 2.83], [0.0, 4.002, 4.245], [-8.005, 8.005, 4.245], [4.002, 4.002, 4.245], [-4.002, 4.002, 4.245], [-4.002, 8.005, 4.245], [-0.02, 5.999, 5.679], [-7.962, 10.033, 5.631], [0.077, 2.012, 5.658], [-4.056, 6.004, 5.676], [-8.068, 5.967, 5.604], [-6.122, 5.911, 7.063], [-1.958, 2.012, 7.099], [2.105, 2.078, 7.139], [-6.005, 10.022, 7.113], [-2.06, 5.993, 7.213], [2.481, 4.075, 8.47], [-1.899, 3.954, 8.483], [-2.439, 8.019, 8.5], [-9.528, 8.018, 8.506], [-6.573, 7.925, 8.477], [-2.621, 3.576, 10.746], [-5.503, 4.143, 10.761], [1.926, 4.579, 10.796], [-6.163, 6.965, 10.88], [-9.809, 8.567, 11.248], [-4.228, 3.244, 11.394], [-5.129, 5.706, 11.418], [-1.766, 2.298, 11.453], [-10.284, 7.087, 11.624], [-8.326, 9.035, 11.646], [-2.281, 4.933, 11.611], [-7.526, 6.441, 11.632], [3.006, 3.761, 11.656], [0.523, 4.361, 11.624], [-5.652, 8.281, 11.646], [-2.82, 7.734, 11.656], [1.134, 1.638, 11.713], [-7.833, 10.604, 12.615], [-5.181, 9.973, 12.609], [-0.439, 1.244, 12.675], [-1.107, 3.872, 12.651], [-1.783, 6.547, 12.662], [-4.46, 7.263, 12.675], [-7.212, 7.967, 12.705], [1.55, 3.19, 12.717], [-3.804, 4.628, 12.677], [0.825, 5.898, 12.674], [-6.511, 5.264, 12.717], [-9.857, 8.608, 13.456], [-6.703, 9.522, 13.605], [-2.69, 3.47, 13.6], [-4.056, 8.803, 13.63], [-5.348, 4.102, 13.63], [1.97, 4.816, 13.638], [-0.687, 5.402, 13.626], [-3.316, 6.14, 13.633], [-8.763, 7.476, 13.672], [-6.009, 6.825, 13.653], [-0.007, 2.77, 13.654], [-11.368, 8.143, 13.687], [-9.346, 10.087, 13.719], [-4.039, 8.794, 15.648], [-5.36, 4.118, 15.647], [-6.021, 6.803, 15.659], [-3.347, 6.132, 15.652], [-0.695, 5.44, 15.649], [1.962, 4.808, 15.652], [-11.399, 8.13, 15.701], [-2.697, 3.466, 15.636], [-0.024, 2.784, 15.663], [-9.354, 10.145, 15.715], [-6.701, 9.484, 15.644], [-8.699, 7.444, 15.695], [-4.039, 8.803, 17.652], [-5.37, 4.133, 17.645], [-6.042, 6.799, 17.657], [-3.37, 6.131, 17.647], [-0.7, 5.465, 17.646], [1.968, 4.795, 17.652], [-11.37, 8.128, 17.686], [-2.702, 3.465, 17.641], [-0.028, 2.792, 17.66], [-9.371, 10.128, 17.695], [-6.71, 9.467, 17.664], [-8.707, 7.466, 17.686], [-7.58, 6.336, 18.644], [-4.912, 5.672, 18.627], [-5.58, 8.34, 18.637], [-2.91, 7.673, 18.623], [-4.244, 3.006, 18.623], [-1.58, 2.34, 18.626], [1.091, 1.668, 18.652], [-2.244, 5.006, 18.626], [0.422, 4.34, 18.63], [3.09, 3.671, 18.646], [-10.248, 7.003, 18.66], [-8.247, 9.004, 18.661], [-7.116, 7.875, 19.626], [-4.448, 7.213, 19.602], [-5.117, 9.876, 19.629], [-6.449, 5.208, 19.604], [-3.785, 4.547, 19.606], [-1.117, 3.884, 19.611], [1.544, 3.219, 19.609], [-1.781, 6.549, 19.597], [0.882, 5.883, 19.603], [-0.46, 1.217, 19.599], [-9.791, 8.547, 19.65], [-7.791, 10.551, 19.629], [-4.47, 7.213, 21.593], [-1.795, 6.554, 21.588], [-6.455, 5.23, 21.595], [-3.762, 4.554, 21.611], [-1.11, 3.874, 21.619], [1.55, 3.21, 21.596], [-7.812, 10.529, 21.618], [0.891, 5.908, 21.604], [-0.448, 1.22, 21.574], [-9.808, 8.524, 21.662], [-7.135, 7.898, 21.624], [-5.13, 9.874, 21.631]]}, "structure_relaxed_in_r2scan": {"lattice_angstrom": [[4.002, 4.002, 0.0], [-12.007, 8.005, 0.0], [6.655, -1.429, 40.197]], "species": ["O", "O", "O", "O", "O", "O", "O", "O", "O", "O", "O", "O", "Be", "Co", "Co", "Co", "Co", "Co", "Co", "Co", "Co", "Co", "Co", "Co", "O", "O", "O", "O", "O", "O", "O", "O", "O", "O", "O", "O", "Be", "Be", "Be", "Be", "Be", "Te", "Te", "Te", "Te", "Te", "Be", "Be", "Be", "Be", "Be", "Te", "Te", "Te", "Te", "Te", "Be", "Be", "Be", "Be", "Be", "Te", "Te", "Te", "Te", "Te", "Be", "Be", "Be", "Be", "Be", "Te", "Te", "Te", "Te", "Te", "Be", "Be", "Be", "Be", "Be", "Te", "Te", "Te", "Te", "Te", "Be", "Be", "Be", "Be", "Be", "Te", "Te", "Te", "Te", "Te", "Be", "Be", "Be", "Be", "Be", "Te", "Te", "Te", "Te", "Te", "Be", "Be", "Be", "Be", "Be", "Te", "Te", "Te", "Te", "Te", "Be", "Be", "Be", "Be", "Be", "O", "O", "O", "O", "O", "O", "O", "O", "O", "O", "O", "O", "Co", "Co", "Co", "Co", "Co", "Co", "Co", "Co", "Co", "Co", "Co", "Be", "O", "O", "O", "O", "O", "O", "O", "O", "O", "O", "O", "O", "Pd", "Pd", "Pd", "Pd", "Pd", "Pd", "Pd", "Pd", "Pd", "Pd", "Pd", "Pd", "O", "O", "O", "O", "O", "O", "O", "O", "O", "O", "O", "O", "Co", "Co", "Co", "Co", "Co", "Co", "Co", "Co", "Co", "Co", "Co", "Co", "O", "O", "O", "O", "O", "O", "O", "O", "O", "O", "O", "O", "Pd", "Pd", "Pd", "Pd", "Pd", "Pd", "Pd", "Pd", "Pd", "Pd", "Pd", "Pd"], "cartesian_positions_angstrom": [[-3.002, 6.704, -16.547], [-5.042, 4.71, -16.513], [-8.427, 8.045, -16.505], [-11.122, 8.695, -16.494], [-9.081, 10.741, -16.491], [-5.703, 7.428, -16.487], [-1.768, 1.426, -16.463], [-6.335, 10.047, -16.455], [-7.714, 5.34, -16.458], [-2.44, 4.026, -16.481], [0.249, 3.352, -16.44], [-0.512, 5.973, -16.382], [-2.147, 5.522, -15.932], [-7.908, 9.596, -15.577], [-4.583, 6.259, -15.582], [1.383, 2.201, -15.537], [-7.233, 6.903, -15.544], [-2.54, 8.259, -15.526], [3.358, 4.286, -15.511], [-9.96, 7.599, -15.511], [0.726, 4.905, -15.496], [-3.977, 3.598, -15.488], [-1.32, 2.946, -15.459], [-5.23, 8.918, -15.436], [-6.101, 5.805, -14.586], [-0.137, 1.864, -14.472], [-3.332, 5.227, -14.608], [-7.59, 11.126, -14.489], [-6.896, 8.43, -14.474], [-4.029, 7.712, -14.48], [-2.957, 2.415, -14.432], [-8.761, 6.634, -14.419], [-9.33, 9.155, -14.352], [-1.51, 7.005, -14.181], [1.857, 3.545, -14.19], [-0.578, 4.39, -14.2], [-3.038, 6.588, -13.824], [-8.261, 8.016, -13.713], [-0.396, 5.981, -13.689], [-8.865, 10.661, -13.624], [0.295, 3.185, -13.588], [-8.084, 9.659, -11.446], [0.016, 2.397, -11.248], [-7.962, 5.482, -11.306], [-0.029, 5.863, -11.201], [-3.944, 6.597, -11.296], [-1.992, 2.066, -9.923], [-6.036, 9.874, -9.997], [-9.99, 9.979, -9.964], [-1.996, 6.105, -9.84], [-6.031, 5.999, -9.875], [2.06, 4.012, -8.515], [-10.055, 7.933, -8.566], [-2.045, 4.055, -8.462], [-6.076, 7.979, -8.45], [-5.916, 4.054, -8.401], [0.026, 4.012, -7.114], [4.008, 3.983, -7.082], [-8.085, 7.987, -7.086], [-4.009, 8.018, -7.083], [-3.961, 4.015, -6.989], [0.011, 2.0, -5.679], [-8.021, 6.002, -5.658], [-8.017, 9.992, -5.662], [0.008, 5.99, -5.647], [-3.996, 6.032, -5.636], [-6.004, 10.006, -4.245], [-2.001, 6.004, -4.245], [-6.004, 6.004, -4.245], [2.001, 2.001, -4.245], [-2.001, 2.001, -4.245], [-10.006, 8.005, -2.83], [-2.001, 8.005, -2.83], [-6.004, 8.005, -2.83], [2.001, 4.002, -2.83], [-2.001, 4.002, -2.83], [-4.002, 8.005, -1.415], [0.0, 4.002, -1.415], [-4.002, 4.002, -1.415], [-8.005, 8.005, -1.415], [4.002, 4.002, -1.415], [-8.005, 6.004, 0.0], [0.0, 6.004, 0.0], [-4.002, 6.004, 0.0], [-8.005, 10.006, 0.0], [0.0, 2.001, 0.0], [-2.001, 6.004, 1.415], [2.001, 2.001, 1.415], [-2.001, 2.001, 1.415], [-6.004, 6.004, 1.415], [-6.004, 10.006, 1.415], [-2.001, 8.005, 2.83], [2.001, 4.002, 2.83], [-2.001, 4.002, 2.83], [-6.004, 8.005, 2.83], [-10.006, 8.005, 2.83], [0.0, 4.002, 4.245], [-8.005, 8.005, 4.245], [4.002, 4.002, 4.245], [-4.002, 4.002, 4.245], [-4.002, 8.005, 4.245], [-0.026, 6.006, 5.625], [-7.977, 10.063, 5.672], [0.02, 1.959, 5.694], [-4.011, 6.037, 5.679], [-8.031, 5.949, 5.631], [-6.058, 5.971, 7.063], [-2.048, 1.965, 7.078], [2.061, 2.016, 7.142], [-5.979, 10.046, 7.104], [-1.998, 6.014, 7.133], [1.678, 4.036, 8.49], [-1.953, 3.959, 8.448], [-1.869, 8.026, 8.444], [-9.44, 8.002, 8.528], [-6.553, 7.948, 8.489], [-2.587, 3.598, 10.835], [-5.446, 4.186, 10.842], [1.961, 4.655, 10.882], [-6.134, 6.995, 10.94], [-9.766, 8.617, 11.402], [-4.175, 3.284, 11.453], [-5.096, 5.736, 11.457], [-1.75, 2.311, 11.471], [-10.24, 7.113, 11.664], [-8.263, 9.078, 11.682], [-2.227, 4.957, 11.674], [-7.483, 6.47, 11.688], [3.05, 3.81, 11.685], [0.548, 4.402, 11.707], [-5.603, 8.304, 11.693], [-2.77, 7.762, 11.696], [1.147, 1.709, 11.728], [-7.78, 10.638, 12.663], [-5.14, 10.011, 12.665], [-0.383, 1.282, 12.729], [-1.054, 3.906, 12.735], [-1.738, 6.582, 12.728], [-4.417, 7.295, 12.732], [-7.171, 8.006, 12.757], [1.596, 3.22, 12.768], [-3.755, 4.662, 12.747], [0.868, 5.928, 12.75], [-6.469, 5.297, 12.771], [-9.8, 8.633, 13.732], [-6.66, 9.559, 13.661], [-2.646, 3.502, 13.676], [-4.016, 8.835, 13.689], [-5.305, 4.142, 13.694], [2.021, 4.849, 13.705], [-0.646, 5.442, 13.705], [-3.271, 6.178, 13.7], [-8.707, 7.506, 13.736], [-5.967, 6.857, 13.712], [0.048, 2.799, 13.719], [-11.32, 8.178, 13.743], [-9.296, 10.125, 13.768], [-3.998, 8.828, 15.716], [-5.319, 4.161, 15.718], [-5.974, 6.841, 15.724], [-3.302, 6.175, 15.724], [-0.654, 5.48, 15.727], [1.998, 4.856, 15.724], [-11.37, 8.171, 15.766], [-2.659, 3.51, 15.713], [0.022, 2.826, 15.737], [-9.31, 10.197, 15.777], [-6.661, 9.526, 15.711], [-8.642, 7.471, 15.765], [-3.999, 8.848, 17.727], [-5.33, 4.18, 17.722], [-6.0, 6.844, 17.731], [-3.33, 6.178, 17.724], [-0.661, 5.513, 17.726], [2.006, 4.844, 17.729], [-11.33, 8.176, 17.758], [-2.664, 3.513, 17.721], [0.01, 2.84, 17.736], [-9.33, 10.174, 17.766], [-6.668, 9.513, 17.735], [-8.664, 7.511, 17.76], [-7.539, 6.383, 18.722], [-4.872, 5.719, 18.709], [-5.54, 8.387, 18.715], [-2.87, 7.721, 18.706], [-4.206, 3.054, 18.707], [-1.54, 2.388, 18.708], [1.131, 1.716, 18.73], [-2.204, 5.054, 18.709], [0.463, 4.388, 18.712], [3.13, 3.719, 18.724], [-10.208, 7.051, 18.734], [-8.207, 9.052, 18.737], [-7.078, 7.922, 19.709], [-4.411, 7.261, 19.69], [-5.079, 9.925, 19.712], [-6.411, 5.256, 19.693], [-3.747, 4.595, 19.695], [-1.079, 3.933, 19.696], [1.583, 3.267, 19.695], [-1.745, 6.598, 19.687], [0.918, 5.932, 19.69], [-0.421, 1.266, 19.683], [-9.753, 8.593, 19.731], [-7.752, 10.599, 19.707], [-4.438, 7.266, 21.689], [-1.762, 6.613, 21.688], [-6.42, 5.283, 21.693], [-3.723, 4.609, 21.705], [-1.07, 3.932, 21.708], [1.595, 3.268, 21.689], [-7.776, 10.577, 21.7], [0.93, 5.964, 21.697], [-0.41, 1.285, 21.666], [-9.77, 8.581, 21.752], [-7.099, 7.952, 21.711], [-5.092, 9.927, 21.721]]}}, {"contact_face": "(0001)", "contact_strains_percent": [3.9, -4.4], "area_angstrom2": 96.1, "formula": "Be61Co41O86Pd28Te54", "electron_barrier_eV": 2.31, "hole_barrier_eV": 0.1, "interface_energy_J_per_m2": -3.04, "rough_electron_barriers_at_the_semiconductors_upper_and_lower_faces_from_the_field_in_its_middle_eV": [2.5, 2.12], "k_mesh": [6, 2, 1], "largest_force_eV_per_angstrom": 0.075, "relaxation_settled": true, "thickest_mixed_layer_angstrom": 3.4, "contact_atoms": 155, "contact_atoms_over_3.6_angstrom_from_the_semiconductors": 80, "structure_from_the_learned_potential": {"lattice_angstrom": [[4.002, 4.002, 0.0], [-12.007, 12.007, 0.0], [-1.291, 4.092, 42.852]], "species": ["Be", "O", "O", "O", "O", "O", "O", "O", "O", "O", "O", "O", "O", "O", "O", "Co", "Co", "Co", "Co", "Co", "Co", "Co", "Co", "Co", "Co", "Co", "Co", "Co", "O", "O", "O", "O", "O", "O", "O", "O", "O", "O", "O", "O", "O", "O", "Be", "Be", "Be", "Be", "Be", "Be", "Te", "Te", "Te", "Te", "Te", "Te", "Be", "Be", "Be", "Be", "Be", "Be", "Te", "Te", "Te", "Te", "Te", "Te", "Be", "Be", "Be", "Be", "Be", "Be", "Te", "Te", "Te", "Te", "Te", "Te", "Be", "Be", "Be", "Be", "Be", "Be", "Te", "Te", "Te", "Te", "Te", "Te", "Be", "Be", "Be", "Be", "Be", "Be", "Te", "Te", "Te", "Te", "Te", "Te", "Be", "Be", "Be", "Be", "Be", "Be", "Te", "Te", "Te", "Te", "Te", "Te", "Be", "Be", "Be", "Be", "Be", "Be", "Te", "Te", "Te", "Te", "Te", "Te", "Be", "Be", "Be", "Be", "Be", "Be", "Te", "Te", "Te", "Te", "Te", "Te", "Be", "Be", "Be", "Be", "O", "Be", "Te", "Te", "Be", "Te", "Te", "Te", "O", "Te", "Be", "Be", "Be", "Be", "Be", "Be", "O", "O", "O", "O", "O", "O", "O", "O", "O", "O", "O", "O", "O", "O", "Co", "Co", "Co", "Co", "Co", "Co", "Co", "Co", "Co", "Co", "Co", "Co", "Co", "Co", "O", "O", "O", "O", "O", "O", "O", "O", "O", "O", "O", "O", "O", "O", "Pd", "Pd", "Pd", "Pd", "Pd", "Pd", "Pd", "Pd", "Pd", "Pd", "Pd", "Pd", "Pd", "Pd", "O", "O", "O", "O", "O", "O", "O", "O", "O", "O", "O", "O", "O", "O", "Co", "Co", "Co", "Co", "Co", "Co", "Co", "Co", "Co", "Co", "Co", "Co", "Co", "Co", "O", "O", "O", "O", "O", "O", "O", "O", "O", "O", "O", "O", "O", "O", "Pd", "Pd", "Pd", "Pd", "Pd", "Pd", "Pd", "Pd", "Pd", "Pd", "Pd", "Pd", "Pd", "Pd"], "cartesian_positions_angstrom": [[-7.811, 11.665, -16.617], [-7.301, 13.18, -16.557], [-3.577, 6.669, -16.442], [-9.889, 14.011, -16.48], [-3.039, 3.759, -16.413], [1.546, 4.863, -16.427], [-6.79, 10.471, -16.503], [-1.001, 5.756, -16.409], [-6.211, 7.546, -16.426], [-9.333, 11.232, -16.507], [-11.907, 12.07, -16.447], [-1.629, 8.706, -16.389], [-4.779, 12.45, -16.458], [-4.162, 9.598, -16.408], [-0.503, 2.91, -16.389], [0.546, 6.131, -15.508], [-8.329, 14.39, -15.575], [-4.052, 5.077, -15.491], [-4.643, 7.983, -15.506], [-2.027, 7.07, -15.479], [1.11, 3.263, -15.5], [-7.199, 8.867, -15.521], [-0.922, 1.263, -15.47], [-1.506, 4.203, -15.428], [-5.237, 10.832, -15.485], [-5.799, 13.664, -15.494], [-10.327, 12.453, -15.479], [-2.638, 9.98, -15.402], [-5.666, 9.243, -14.571], [-4.99, 6.392, -14.473], [-0.406, 7.454, -14.452], [-8.73, 12.786, -14.542], [0.581, 1.782, -14.469], [-2.574, 5.583, -14.412], [-3.115, 8.178, -14.419], [2.744, 3.628, -14.443], [-3.739, 11.387, -14.444], [-6.87, 14.923, -14.457], [0.054, 4.38, -14.384], [-8.266, 10.021, -14.364], [-6.152, 12.102, -14.29], [-1.932, 2.722, -14.196], [-7.731, 11.64, -14.174], [-3.61, 6.728, -13.696], [-4.638, 12.535, -13.663], [-0.304, 2.911, -13.609], [0.654, 7.006, -13.416], [-8.1, 15.12, -13.457], [-8.034, 13.731, -11.472], [-0.035, 1.94, -11.394], [0.087, 6.164, -11.312], [-3.978, 6.769, -11.248], [-4.003, 9.954, -11.238], [-8.044, 9.068, -11.259], [1.996, 1.995, -10.094], [-6.083, 13.814, -10.033], [-1.941, 6.238, -10.0], [-1.939, 2.075, -9.96], [-6.025, 9.837, -9.868], [-5.98, 6.098, -9.854], [-10.018, 11.926, -8.614], [2.019, 4.001, -8.554], [-1.96, 4.132, -8.552], [-6.127, 11.895, -8.474], [-1.903, 8.104, -8.422], [-6.007, 7.983, -8.322], [-8.0, 15.986, -7.159], [0.034, 4.032, -7.136], [-8.113, 11.972, -7.092], [-3.895, 4.044, -7.073], [-4.091, 11.984, -7.058], [-3.939, 8.024, -7.031], [-8.038, 9.99, -5.644], [-8.016, 13.997, -5.674], [-3.976, 6.018, -5.626], [-4.008, 10.009, -5.622], [0.005, 1.999, -5.694], [0.023, 6.019, -5.662], [-2.001, 10.006, -4.245], [-6.004, 10.006, -4.245], [2.001, 6.004, -4.245], [-2.001, 6.004, -4.245], [-6.004, 14.008, -4.245], [2.001, 2.001, -4.245], [-6.004, 8.005, -2.83], [-6.004, 12.007, -2.83], [-2.001, 4.002, -2.83], [-2.001, 8.005, -2.83], [-10.006, 12.007, -2.83], [2.001, 4.002, -2.83], [0.0, 8.005, -1.415], [-4.002, 8.005, -1.415], [4.002, 4.002, -1.415], [0.0, 4.002, -1.415], [-4.002, 12.007, -1.415], [-8.005, 12.007, -1.415], [-4.002, 6.004, 0.0], [-4.002, 10.006, 0.0], [0.0, 2.001, 0.0], [0.0, 6.004, 0.0], [-8.005, 10.006, 0.0], [-8.005, 14.008, 0.0], [2.001, 6.004, 1.415], [-2.001, 6.004, 1.415], [-6.004, 14.008, 1.415], [2.001, 2.001, 1.415], [-2.001, 10.006, 1.415], [-6.004, 10.006, 1.415], [-2.001, 4.002, 2.83], [-2.001, 8.005, 2.83], [-10.006, 12.007, 2.83], [2.001, 4.002, 2.83], [-6.004, 8.005, 2.83], [-6.004, 12.007, 2.83], [4.002, 4.002, 4.245], [0.0, 4.002, 4.245], [-4.002, 12.007, 4.245], [-8.005, 12.007, 4.245], [0.0, 8.005, 4.245], [-4.002, 8.005, 4.245], [-0.03, 1.999, 5.676], [-0.041, 5.959, 5.742], [-7.942, 10.028, 5.582], [-8.004, 14.011, 5.638], [-4.011, 5.97, 5.679], [-3.99, 10.031, 5.604], [-9.927, 10.052, 6.952], [-5.958, 10.132, 7.016], [-2.041, 9.993, 7.067], [1.973, 2.025, 7.114], [1.994, 5.862, 7.207], [-2.088, 5.945, 7.245], [-6.005, 8.143, 8.359], [-2.115, 8.023, 8.472], [-9.892, 11.956, 8.392], [-5.879, 12.142, 8.405], [1.981, 3.917, 8.635], [-2.134, 3.755, 8.743], [-7.893, 15.276, 9.647], [-4.104, 8.142, 9.863], [-7.894, 8.359, 9.865], [-7.864, 12.476, 9.826], [-7.966, 13.922, 10.346], [-1.0, 3.62, 11.041], [-4.789, 6.154, 11.232], [-3.678, 10.326, 11.259], [-3.225, 3.129, 10.989], [-7.463, 10.383, 11.215], [-1.263, 6.062, 11.306], [0.386, 1.496, 11.363], [-2.107, 3.062, 11.982], [-9.03, 13.904, 12.36], [3.272, 4.353, 13.324], [-1.926, 6.144, 13.533], [-1.842, 2.742, 13.53], [-7.799, 10.556, 13.551], [-4.85, 6.153, 13.68], [-3.542, 10.981, 13.747], [1.991, 5.064, 14.096], [-5.95, 7.245, 14.311], [-3.325, 6.478, 14.296], [-8.4, 8.165, 14.46], [-0.345, 2.919, 14.416], [-1.298, 8.744, 14.478], [-8.984, 11.071, 14.446], [-11.704, 12.002, 14.436], [-3.902, 9.58, 14.533], [-6.58, 10.289, 14.528], [-9.664, 13.991, 14.468], [-2.745, 3.696, 14.502], [-0.854, 5.783, 14.559], [-7.074, 13.128, 14.565], [1.312, 3.282, 15.415], [-10.099, 12.404, 15.436], [-4.362, 7.912, 15.524], [-9.521, 9.527, 15.49], [-8.106, 14.401, 15.476], [-0.66, 1.321, 15.476], [-3.762, 4.992, 15.544], [-4.981, 10.715, 15.583], [0.764, 6.168, 15.516], [-7.529, 11.589, 15.583], [-2.368, 9.856, 15.593], [-6.939, 8.699, 15.563], [-1.234, 4.166, 15.544], [-1.813, 7.055, 15.614], [-4.772, 6.297, 16.472], [2.848, 3.703, 16.383], [0.894, 1.689, 16.391], [-10.537, 10.809, 16.407], [0.35, 4.555, 16.414], [-3.41, 11.116, 16.523], [-5.406, 9.106, 16.504], [-8.594, 12.837, 16.45], [-1.687, 2.552, 16.449], [-2.852, 8.296, 16.521], [-7.971, 9.927, 16.496], [-0.244, 7.42, 16.497], [-5.986, 11.994, 16.514], [-2.24, 5.442, 16.519], [-2.842, 8.264, 18.533], [-4.818, 6.265, 18.507], [-3.41, 11.102, 18.53], [-5.985, 11.964, 18.511], [-5.407, 9.093, 18.521], [-7.976, 9.93, 18.5], [-10.546, 10.805, 18.432], [2.874, 3.676, 18.402], [-8.567, 12.815, 18.456], [0.887, 1.678, 18.41], [-1.692, 2.537, 18.454], [-0.259, 7.404, 18.507], [0.319, 4.538, 18.436], [-2.256, 5.408, 18.516], [-2.847, 8.24, 20.521], [-4.85, 6.238, 20.51], [-3.414, 11.093, 20.52], [-5.98, 11.942, 20.501], [-5.418, 9.092, 20.517], [-7.983, 9.944, 20.497], [-10.548, 10.8, 20.437], [2.88, 3.665, 20.402], [-8.549, 12.799, 20.449], [0.876, 1.665, 20.405], [-1.711, 2.534, 20.44], [-0.281, 7.389, 20.494], [0.287, 4.536, 20.433], [-2.281, 5.386, 20.499], [-3.296, 6.645, 21.474], [-1.294, 8.646, 21.473], [-3.868, 9.505, 21.48], [-6.44, 10.362, 21.469], [-5.868, 7.503, 21.481], [-4.437, 12.364, 21.471], [-7.006, 13.22, 21.425], [-9.58, 14.078, 21.377], [-9.01, 11.219, 21.429], [-11.578, 12.078, 21.372], [1.852, 4.933, 21.376], [-0.722, 5.788, 21.439], [-0.149, 2.934, 21.379], [-2.722, 3.787, 21.439], [-3.736, 5.044, 22.424], [-1.734, 7.046, 22.434], [-4.315, 7.912, 22.442], [-6.888, 8.774, 22.444], [-2.312, 9.912, 22.441], [-4.889, 10.776, 22.432], [-7.465, 11.641, 22.411], [-10.036, 12.499, 22.36], [-9.468, 9.639, 22.413], [-8.032, 14.498, 22.338], [1.409, 3.34, 22.323], [-1.159, 4.186, 22.386], [-0.592, 1.34, 22.313], [0.844, 6.186, 22.376], [-2.305, 9.878, 24.434], [-4.326, 7.883, 24.433], [-6.9, 8.787, 24.447], [-9.456, 9.655, 24.424], [-4.875, 10.767, 24.42], [-7.473, 11.632, 24.415], [-10.045, 12.517, 24.371], [-0.588, 1.351, 24.288], [-8.02, 14.488, 24.322], [1.363, 3.326, 24.308], [-1.187, 4.186, 24.388], [-3.746, 5.007, 24.416], [0.827, 6.148, 24.37], [-1.759, 7.025, 24.434]]}, "structure_relaxed_in_r2scan": {"lattice_angstrom": [[4.002, 4.002, 0.0], [-12.007, 12.007, 0.0], [-1.277, 4.151, 42.922]], "species": ["Be", "O", "O", "O", "O", "O", "O", "O", "O", "O", "O", "O", "O", "O", "O", "Co", "Co", "Co", "Co", "Co", "Co", "Co", "Co", "Co", "Co", "Co", "Co", "Co", "O", "O", "O", "O", "O", "O", "O", "O", "O", "O", "O", "O", "O", "O", "Be", "Be", "Be", "Be", "Be", "Be", "Te", "Te", "Te", "Te", "Te", "Te", "Be", "Be", "Be", "Be", "Be", "Be", "Te", "Te", "Te", "Te", "Te", "Te", "Be", "Be", "Be", "Be", "Be", "Be", "Te", "Te", "Te", "Te", "Te", "Te", "Be", "Be", "Be", "Be", "Be", "Be", "Te", "Te", "Te", "Te", "Te", "Te", "Be", "Be", "Be", "Be", "Be", "Be", "Te", "Te", "Te", "Te", "Te", "Te", "Be", "Be", "Be", "Be", "Be", "Be", "Te", "Te", "Te", "Te", "Te", "Te", "Be", "Be", "Be", "Be", "Be", "Be", "Te", "Te", "Te", "Te", "Te", "Te", "Be", "Be", "Be", "Be", "Be", "Be", "Te", "Te", "Te", "Te", "Te", "Te", "Be", "Be", "Be", "Be", "O", "Be", "Te", "Te", "Be", "Te", "Te", "Te", "O", "Te", "Be", "Be", "Be", "Be", "Be", "Be", "O", "O", "O", "O", "O", "O", "O", "O", "O", "O", "O", "O", "O", "O", "Co", "Co", "Co", "Co", "Co", "Co", "Co", "Co", "Co", "Co", "Co", "Co", "Co", "Co", "O", "O", "O", "O", "O", "O", "O", "O", "O", "O", "O", "O", "O", "O", "Pd", "Pd", "Pd", "Pd", "Pd", "Pd", "Pd", "Pd", "Pd", "Pd", "Pd", "Pd", "Pd", "Pd", "O", "O", "O", "O", "O", "O", "O", "O", "O", "O", "O", "O", "O", "O", "Co", "Co", "Co", "Co", "Co", "Co", "Co", "Co", "Co", "Co", "Co", "Co", "Co", "Co", "O", "O", "O", "O", "O", "O", "O", "O", "O", "O", "O", "O", "O", "O", "Pd", "Pd", "Pd", "Pd", "Pd", "Pd", "Pd", "Pd", "Pd", "Pd", "Pd", "Pd", "Pd", "Pd"], "cartesian_positions_angstrom": [[-7.812, 11.589, -16.733], [-7.312, 13.111, -16.602], [-3.588, 6.602, -16.483], [-9.914, 13.943, -16.524], [-3.045, 3.698, -16.45], [1.53, 4.797, -16.473], [-6.794, 10.397, -16.554], [-1.008, 5.694, -16.45], [-6.216, 7.472, -16.476], [-9.337, 11.168, -16.543], [-11.909, 12.013, -16.505], [-1.636, 8.64, -16.426], [-4.792, 12.378, -16.502], [-4.166, 9.53, -16.454], [-0.525, 2.847, -16.432], [0.535, 6.07, -15.539], [-8.349, 14.322, -15.634], [-4.065, 5.018, -15.523], [-4.657, 7.918, -15.548], [-2.044, 7.004, -15.513], [1.086, 3.197, -15.54], [-7.208, 8.796, -15.568], [-0.94, 1.192, -15.522], [-1.52, 4.148, -15.462], [-5.247, 10.759, -15.528], [-5.809, 13.594, -15.544], [-10.337, 12.391, -15.516], [-2.651, 9.914, -15.44], [-5.682, 9.171, -14.609], [-5.004, 6.325, -14.499], [-0.416, 7.371, -14.465], [-8.747, 12.747, -14.551], [0.542, 1.72, -14.48], [-2.586, 5.518, -14.448], [-3.13, 8.105, -14.451], [2.722, 3.565, -14.498], [-3.75, 11.319, -14.479], [-6.886, 14.847, -14.516], [0.045, 4.315, -14.418], [-8.283, 9.949, -14.421], [-6.171, 12.04, -14.335], [-1.946, 2.68, -14.19], [-7.742, 11.576, -14.25], [-3.634, 6.679, -13.718], [-4.653, 12.465, -13.71], [-0.336, 2.846, -13.665], [0.642, 6.927, -13.426], [-8.122, 15.024, -13.561], [-8.002, 14.324, -11.308], [-0.014, 2.207, -11.26], [0.07, 5.929, -11.306], [-3.969, 6.704, -11.266], [-4.006, 9.977, -11.249], [-8.044, 9.123, -11.31], [2.034, 2.103, -9.96], [-5.983, 13.892, -10.003], [-1.984, 6.182, -9.968], [-1.994, 2.07, -9.888], [-6.016, 9.867, -9.879], [-5.984, 6.104, -9.878], [-9.958, 12.016, -8.577], [2.018, 4.072, -8.45], [-2.002, 4.125, -8.516], [-6.114, 11.938, -8.503], [-1.913, 8.098, -8.461], [-6.005, 7.997, -8.363], [-7.959, 16.023, -7.106], [0.001, 4.051, -7.078], [-8.048, 12.008, -7.06], [-3.955, 4.05, -7.049], [-4.067, 12.001, -7.068], [-3.955, 8.03, -7.046], [-8.034, 10.004, -5.656], [-8.002, 14.024, -5.67], [-3.979, 6.031, -5.637], [-4.008, 10.019, -5.642], [0.007, 2.023, -5.681], [0.008, 6.036, -5.653], [-2.001, 10.006, -4.245], [-6.004, 10.006, -4.245], [2.001, 6.004, -4.245], [-2.001, 6.004, -4.245], [-6.004, 14.008, -4.245], [2.001, 2.001, -4.245], [-6.004, 8.005, -2.83], [-6.004, 12.007, -2.83], [-2.001, 4.002, -2.83], [-2.001, 8.005, -2.83], [-10.006, 12.007, -2.83], [2.001, 4.002, -2.83], [0.0, 8.005, -1.415], [-4.002, 8.005, -1.415], [4.002, 4.002, -1.415], [0.0, 4.002, -1.415], [-4.002, 12.007, -1.415], [-8.005, 12.007, -1.415], [-4.002, 6.004, 0.0], [-4.002, 10.006, 0.0], [0.0, 2.001, 0.0], [0.0, 6.004, 0.0], [-8.005, 10.006, 0.0], [-8.005, 14.008, 0.0], [2.001, 6.004, 1.415], [-2.001, 6.004, 1.415], [-6.004, 14.008, 1.415], [2.001, 2.001, 1.415], [-2.001, 10.006, 1.415], [-6.004, 10.006, 1.415], [-2.001, 4.002, 2.83], [-2.001, 8.005, 2.83], [-10.006, 12.007, 2.83], [2.001, 4.002, 2.83], [-6.004, 8.005, 2.83], [-6.004, 12.007, 2.83], [4.002, 4.002, 4.245], [0.0, 4.002, 4.245], [-4.002, 12.007, 4.245], [-8.005, 12.007, 4.245], [0.0, 8.005, 4.245], [-4.002, 8.005, 4.245], [-0.038, 2.002, 5.669], [-0.043, 5.964, 5.736], [-7.951, 10.026, 5.582], [-8.017, 14.01, 5.638], [-4.019, 5.979, 5.682], [-3.993, 10.026, 5.617], [-9.938, 10.042, 6.933], [-5.974, 10.125, 7.01], [-2.033, 10.008, 7.07], [1.956, 2.009, 7.094], [1.998, 5.875, 7.182], [-2.075, 5.931, 7.21], [-6.032, 8.143, 8.367], [-2.179, 8.006, 8.462], [-9.924, 11.946, 8.375], [-5.901, 12.147, 8.4], [1.96, 3.923, 8.59], [-2.182, 3.783, 8.696], [-7.933, 15.277, 9.612], [-4.146, 8.137, 9.882], [-7.929, 8.342, 9.854], [-7.905, 12.473, 9.798], [-8.044, 13.93, 10.356], [-0.964, 3.645, 11.048], [-4.805, 6.142, 11.21], [-3.736, 10.31, 11.249], [-3.183, 3.156, 10.972], [-7.497, 10.378, 11.2], [-1.207, 6.072, 11.282], [0.428, 1.538, 11.343], [-2.078, 3.091, 11.983], [-8.994, 13.925, 12.321], [3.309, 4.361, 13.286], [-1.925, 6.132, 13.494], [-1.817, 2.743, 13.502], [-7.784, 10.564, 13.534], [-4.851, 6.15, 13.646], [-3.53, 10.975, 13.713], [2.011, 5.064, 14.088], [-5.937, 7.233, 14.297], [-3.32, 6.462, 14.274], [-8.378, 8.166, 14.446], [-0.328, 2.927, 14.416], [-1.297, 8.74, 14.479], [-8.964, 11.085, 14.443], [-11.682, 12.021, 14.426], [-3.889, 9.581, 14.533], [-6.558, 10.298, 14.515], [-9.642, 14.01, 14.463], [-2.73, 3.697, 14.5], [-0.85, 5.791, 14.538], [-7.053, 13.137, 14.56], [1.333, 3.29, 15.399], [-10.078, 12.427, 15.429], [-4.355, 7.926, 15.51], [-9.507, 9.541, 15.491], [-8.085, 14.414, 15.469], [-0.646, 1.325, 15.469], [-3.758, 4.994, 15.531], [-4.963, 10.728, 15.577], [0.776, 6.172, 15.504], [-7.508, 11.603, 15.579], [-2.356, 9.861, 15.585], [-6.926, 8.713, 15.551], [-1.223, 4.166, 15.536], [-1.807, 7.057, 15.593], [-4.762, 6.304, 16.464], [2.862, 3.708, 16.375], [0.906, 1.704, 16.393], [-10.523, 10.826, 16.406], [0.361, 4.561, 16.405], [-3.39, 11.128, 16.516], [-5.395, 9.115, 16.499], [-8.577, 12.851, 16.448], [-1.677, 2.551, 16.446], [-2.847, 8.298, 16.514], [-7.959, 9.933, 16.491], [-0.244, 7.417, 16.49], [-5.966, 12.005, 16.51], [-2.237, 5.445, 16.508], [-2.84, 8.271, 18.528], [-4.811, 6.268, 18.502], [-3.4, 11.111, 18.528], [-5.974, 11.975, 18.511], [-5.396, 9.097, 18.52], [-7.96, 9.931, 18.499], [-10.534, 10.814, 18.434], [2.881, 3.689, 18.404], [-8.558, 12.826, 18.457], [0.897, 1.689, 18.415], [-1.688, 2.542, 18.454], [-0.256, 7.404, 18.497], [0.322, 4.542, 18.436], [-2.254, 5.418, 18.507], [-2.839, 8.244, 20.522], [-4.843, 6.241, 20.511], [-3.405, 11.096, 20.524], [-5.97, 11.946, 20.505], [-5.408, 9.095, 20.521], [-7.972, 9.947, 20.502], [-10.539, 10.804, 20.444], [2.886, 3.668, 20.408], [-8.541, 12.803, 20.454], [0.882, 1.667, 20.415], [-1.704, 2.536, 20.443], [-0.276, 7.392, 20.493], [0.293, 4.536, 20.437], [-2.276, 5.39, 20.498], [-3.291, 6.646, 21.481], [-1.289, 8.648, 21.48], [-3.86, 9.507, 21.491], [-6.432, 10.364, 21.481], [-5.862, 7.505, 21.492], [-4.43, 12.365, 21.482], [-7.0, 13.221, 21.434], [-9.574, 14.078, 21.388], [-9.003, 11.221, 21.44], [-11.574, 12.078, 21.385], [1.856, 4.932, 21.386], [-0.718, 5.788, 21.445], [-0.145, 2.933, 21.39], [-2.719, 3.787, 21.444], [-3.736, 5.042, 22.436], [-1.734, 7.044, 22.446], [-4.312, 7.909, 22.458], [-6.885, 8.772, 22.461], [-2.309, 9.91, 22.458], [-4.885, 10.774, 22.449], [-7.463, 11.639, 22.425], [-10.036, 12.496, 22.377], [-9.465, 9.636, 22.429], [-8.033, 14.494, 22.354], [1.41, 3.337, 22.342], [-1.162, 4.186, 22.396], [-0.594, 1.336, 22.332], [0.843, 6.184, 22.389], [-2.298, 9.872, 24.458], [-4.324, 7.875, 24.459], [-6.898, 8.785, 24.47], [-9.448, 9.649, 24.443], [-4.868, 10.757, 24.445], [-7.471, 11.619, 24.434], [-10.052, 12.512, 24.394], [-0.588, 1.355, 24.314], [-8.009, 14.463, 24.344], [1.349, 3.315, 24.337], [-1.192, 4.19, 24.402], [-3.749, 4.999, 24.432], [0.824, 6.14, 24.387], [-1.762, 7.026, 24.454]]}}], "notes_on_the_results": {"notes": ["at hole barriers under 0.00 eV the Fermi level is inside r²SCAN's own valence band, whose holes may hold the barrier up", "in all of its cells the two crystals have mixed, so the interface isn't abrupt: the barrier there is that of the mixed layer found, and not of the contact's own crystal and face, and the interface energy includes the heat of that reaction, as far as this thin cell and short search let it go", "the search could add or remove atoms at the chemical potentials given, as if from a reservoir, and the interface energy includes what that gained; had the two crystals been their only source, with pure elements left over, the same cells would give −0.84 J/m², or less if those elements reacted in turn"]}, "run_times": ["structure search with the learned potential PET-MAD, 3 runs (217 to 270 atoms): 943 to 1,873 s each on 16 vCPUs (AMD EPYC).", "r²SCAN relaxation in our DFT code (217 atoms): 1,098 s on 16 vCPUs (Intel Xeon).", "r²SCAN single point in our DFT code (217 atoms): 3,473 s on 16 vCPUs (Intel Xeon).", "r²SCAN relaxation in our DFT code (270 atoms): 976 s on 60 vCPUs (AMD EPYC).", "r²SCAN single point in our DFT code (270 atoms): 377 s on 60 vCPUs (Intel Xeon)."]}